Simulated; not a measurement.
{"formula": "H4B2O4", "space_group": "P2_1/c", "property": "spin–orbit splittings at the band edges", "method": {"name": "r²SCAN with spin–orbit coupling", "program": "dft", "known_error": "In our tests on 11 semiconductors with no atom heavier than tellurium, r²SCAN's split-off energies were typically 5% under the measured ones (in Carrier and Wei, arXiv:cond-mat/0403409), while its gaps are usually too narrow, and its spin splittings have had only one test against measurement (Sakano et al., arXiv:1205.3005)."}, "notes": ["The bands, and so the gap, were made self-consistent with spin–orbit coupling, with no atom moved.", "The crystal has an inversion, which with time reversal keeps every level twofold, so no band's spins are split.", "Coordinates of k are in the reciprocal axes of the conventional cell.", "The remaining notes are on the crystal's structure and ground state.", "In a crystal of molecules, the gap in r²SCAN+rVV10 was typically 35 to 45% narrower than by G₀W₀ in our tests."], "caution": "The crystal's structure or ground state is in some doubt; see the notes after the results.", "structure": {"cell": {"a": 7.065, "b": 7.616, "c": 6.786, "beta": 113.33}, "sites": [["H", "4e", 0.0671, 0.2006, 0.0598], ["H", "4e", 0.2038, 0.5655, 0.6979], ["H", "4e", 0.3318, 0.6195, 0.3494], ["H", "4e", 0.3795, 0.1602, 0.8818], ["B", "4e", 0.0787, 0.5767, 0.0863], ["B", "4e", 0.4249, 0.0823, 0.4221], ["O", "4e", 0.0525, 0.7453, 0.5624], ["O", "4e", 0.2474, 0.0556, 0.2429], ["O", "4e", 0.2478, 0.5224, 0.2607], ["O", "4e", 0.4785, 0.2465, 0.9762]], "relaxed_in": "r²SCAN+rVV10", "starting_structure": "a measured one from the Crystallography Open Database"}, "values": {"r²SCAN_gap_without_the_coupling_eV": 5.2, "r²SCAN_gap_with_the_coupling_eV": 5.2, "valence_top_at": "near k = (0.21, 0, −0.42)", "conduction_bottom_at": "Γ", "valence_spin_splitting_meV": 0, "valence_spin_splitting_coefficient_α_eV_Å": 0, "conduction_spin_splitting_meV": 0, "conduction_spin_splitting_coefficient_α_eV_Å": 0}, "ground_state": {"method": "r²SCAN+rVV10", "program": "dft", "energy_above_hull_meV_per_atom": 187, "magnetic_order": "none"}, "notes_on_the_results": {"notes": ["Without the coupling, neither edge is a threefold level that lies clear of the other bands, so no split-off energy is given.", "The remaining notes are on the crystal's structure and ground state.", "Its volume ends 7% smaller than in the measured structure from which it began. The calculation leaves out thermal and zero-point expansion.", "Learned potentials relaxed some other structures of this formula and put them higher, and DFT didn't calculate them, so one may still be lower."]}, "run_times": {"this_property": ["r²SCAN single point (40 atoms, 36 k-points): 15 s on 4 vCPUs (Intel Xeon).", "r²SCAN single point (40 atoms, 120 k-points): 9 s on 16 vCPUs (AMD EPYC).", "r²SCAN single point with band energies, 2 runs (40 atoms, 36 k-points): 8 s (bands at 15 k-points) and 19 s (bands at 89 k-points) on 16 vCPUs.", "r²SCAN+SOC single point with band energies (40 atoms, 36 k-points, with a search for the band edges over many further k-points): 18 s on 16 vCPUs (Intel Xeon).", "Together these used 15 vCPU-minutes."]}}